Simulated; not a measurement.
{"formula": "C10H10Cd2N4O10", "space_group": "P2_1/c", "property": "one free layer's structure and bands, and the energy to peel it off the crystal", "method": {"name": "r²SCAN+rVV10, with HSE06 for the gap that is marked so", "program": "dft", "known_error": "In our tests its exfoliation energies lay within the wide scatter of measurements for three crystals and 35% under the one measurement for a fourth, the gaps of 11 monolayers were on average a fifth narrower than tunnelling spectra give on a substrate (which itself narrows them), and the ionisation energies of three dichalcogenides were within 0.15 eV of the usual values on a substrate, so that with the narrow gaps their affinities came out 0.4 to 0.6 eV too large, while wide-gap BN's ionisation energy was 1.5 eV too small. Those tests were all without HSE06."}, "notes": ["Energies are for each Å² that the layer has in the crystal.", "The layers touch through hydrogen atoms and may be held by hydrogen bonds, which hold none of the crystals in our tests.", "The layer's values leave out spin–orbit coupling.", "The shortest contact between the crystal's layers is O–H.", "The layer was relaxed with about 14 Å of vacuum between its images, keeping its symmetry, and wasn't tested for distortions or unstable vibrations. Its cell is converged to about 0.3% by its stress, with any steps made between relaxations in fixed cells.", "The space group and the ground state are the bulk crystal's, as are the sizes of the errors in the later notes, though their warnings about the method hold for the layer too.", "The remaining notes are on the crystal's structure and ground state.", "The gap in r²SCAN+rVV10 is typically 20 to 30% too narrow, by our tests."], "caution": "Some of these results are doubtful; see the notes after them.", "structure": {"free_layer": {"layer_group_in_its_standard_setting": "p2_1/b11", "cell": {"a": 6.577, "b": 16.367, "gamma": 90.0}, "columns": ["element", "x", "y", "height_Å"], "atoms": [["Cd", 0.6803, 0.3767, -0.669], ["Cd", 0.8197, 0.8767, -0.669], ["Cd", 0.1803, 0.1233, 0.669], ["Cd", 0.3197, 0.6233, 0.669], ["C", 0.1462, 0.7595, -2.414], ["C", 0.3538, 0.2595, -2.414], ["C", 0.5253, 0.1434, -2.403], ["C", 0.9747, 0.6434, -2.403], ["C", 0.6422, 0.2049, -1.883], ["C", 0.8578, 0.7049, -1.883], ["C", 0.6604, 0.7025, -1.174], ["C", 0.8396, 0.2025, -1.174], ["C", 0.059, 0.4885, -0.646], ["C", 0.441, 0.9885, -0.646], ["C", 0.559, 0.0115, 0.646], ["C", 0.941, 0.5115, 0.646], ["C", 0.1604, 0.7975, 1.174], ["C", 0.3396, 0.2975, 1.174], ["C", 0.1422, 0.2951, 1.883], ["C", 0.3578, 0.7951, 1.883], ["C", 0.0253, 0.3566, 2.403], ["C", 0.4747, 0.8566, 2.403], ["C", 0.6462, 0.7405, 2.414], ["C", 0.8538, 0.2405, 2.414], ["O", 0.553, 0.4776, -2.06], ["O", 0.947, 0.9776, -2.06], ["O", 0.5145, 0.9365, -1.411], ["O", 0.9855, 0.4365, -1.411], ["O", 0.57, 0.6342, -1.05], ["O", 0.93, 0.1342, -1.05], ["O", 0.2235, 0.5266, -0.845], ["O", 0.2765, 0.0266, -0.845], ["O", 0.5943, 0.7685, -0.708], ["O", 0.9057, 0.2685, -0.708], ["O", 0.0943, 0.7315, 0.708], ["O", 0.4057, 0.2315, 0.708], ["O", 0.7235, 0.9735, 0.845], ["O", 0.7765, 0.4734, 0.845], ["O", 0.07, 0.8658, 1.05], ["O", 0.43, 0.3658, 1.05], ["O", 0.0145, 0.5635, 1.411], ["O", 0.4855, 0.0635, 1.411], ["O", 0.053, 0.0224, 2.06], ["O", 0.447, 0.5224, 2.06], ["N", 0.1562, 0.6789, -2.728], ["N", 0.3438, 0.1789, -2.728], ["N", 0.5335, 0.2769, -1.924], ["N", 0.9665, 0.7769, -1.924], ["N", 0.0335, 0.2231, 1.924], ["N", 0.4665, 0.7231, 1.924], ["N", 0.6562, 0.8211, 2.728], ["N", 0.8438, 0.3211, 2.728], ["H", 0.2172, 0.1486, -3.009], ["H", 0.2828, 0.6486, -3.009], ["H", 0.5537, 0.0794, -2.562], ["H", 0.9463, 0.5794, -2.562], ["H", 0.2279, 0.3013, -2.52], ["H", 0.2721, 0.8013, -2.52], ["H", 0.0899, 0.9856, -1.795], ["H", 0.4101, 0.4856, -1.795], ["H", 0.608, 0.5302, -1.775], ["H", 0.892, 0.0302, -1.775], ["H", 0.108, 0.9698, 1.775], ["H", 0.392, 0.4698, 1.775], ["H", 0.5899, 0.5144, 1.795], ["H", 0.9101, 0.0144, 1.795], ["H", 0.7279, 0.1987, 2.52], ["H", 0.7721, 0.6987, 2.52], ["H", 0.0537, 0.4206, 2.562], ["H", 0.4463, 0.9206, 2.562], ["H", 0.7172, 0.3514, 3.009], ["H", 0.7828, 0.8514, 3.009]], "relaxed_in": "r²SCAN+rVV10"}, "bulk_crystal": {"cell": {"a": 10.259, "b": 6.246, "c": 13.827, "beta": 127.7}, "sites": [["Cd", "4e", 0.2222, 0.1699, 0.187], ["C", "4e", 0.0135, 0.0501, 0.4551], ["C", "4e", 0.3102, 0.7182, 0.4611], ["C", "4e", 0.4454, 0.2331, 0.4932], ["C", "4e", 0.4143, 0.709, 0.6845], ["C", "4e", 0.4276, 0.7305, 0.5854], ["O", "4e", 0.0496, 0.5221, 0.71], ["O", "4e", 0.052, 0.0425, 0.6454], ["O", "4e", 0.0998, 0.2165, 0.4889], ["O", "4e", 0.2736, 0.6713, 0.6579], ["O", "4e", 0.4558, 0.2286, 0.7076], ["N", "4e", 0.4205, 0.2382, 0.3879], ["N", "4e", 0.3929, 0.7595, 0.9136], ["H", "4e", 0.0137, 0.5168, 0.7613], ["H", "4e", 0.0184, 0.1255, 0.8561], ["H", "4e", 0.1791, 0.694, 0.4054], ["H", "4e", 0.354, 0.2094, 0.5072], ["H", "4e", 0.3426, 0.7524, 0.8229]], "relaxed_in": "r²SCAN+rVV10", "starting_structure": "a measured one from the Crystallography Open Database"}}, "values": {"exfoliation_energy_meV_per_Å2": null, "exfoliation_energy_without_relaxing_the_layer_meV_per_Å2": 67.5, "layer_band_gap_eV": null, "layer_spacing_in_the_crystal_Å": 6.89, "shortest_contact_between_layers_Å": 1.79}, "ground_state": {"method": "r²SCAN+rVV10", "program": "dft", "energy_above_hull_meV_per_atom": 128, "magnetic_order": "none"}, "notes_on_the_results": {"notes": ["As the free layer relaxes it breaks or forms bonds (H–N goes from 6.37 to 1.01 Å), so it's no longer the crystal's layer. So the relaxed layer's figures are unreliable, and none is given as a value. Its structure is given as its runs left it.", "The layer changes its shape when it's freed, with atoms moving by up to 3.8 Å.", "The layer's gap comes out indirect, with its valence top at Γ and its conduction bottom at S, but by under 0.1 eV, too little for the method to settle.", "In HSE06, by the DFT code, at the same positions and without spin–orbit coupling, the layer's gap is 5.22 eV, direct or nearly so. The crystal's gap in HSE06 is 4.42 eV.", "The remaining notes are on the crystal's structure and ground state.", "The crystal's relaxation moved far from the starting structure."]}, "run_times": {"this_property": ["r²SCAN+rVV10 single point, 10 runs (72 atoms): from 13 s (32 k-points) to 29 s (8 k-points, cell with vacuum) on 16 vCPUs (AMD EPYC), summing to 3.3 min.", "r²SCAN+rVV10 relaxation in a fixed cell, 8 runs (72 atoms): from 39 s (32 k-points, 10 steps) to 3.5 min (8 k-points, cell with vacuum, 29 steps) on 16 vCPUs (AMD EPYC), summing to 13 min.", "r²SCAN+rVV10 single point with band energies, 2 runs (72 atoms, 8 k-points, cell with vacuum): 55 s (bands at 24 k-points) and 2.0 min (bands at 41 k-points) on 16 vCPUs (AMD EPYC).", "HSE06 single point with band energies, 2 runs (72 atoms, bands at 2 k-points): 34 s (12 k-points) and 72 s (3 k-points, cell with vacuum) on 32 vCPUs (AMD EPYC).", "Together these used 6.2 vCPU-hours."]}}